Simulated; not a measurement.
{"formula": "Cs4BeH6", "space_group": "Cm", "property": "effective masses", "method": {"name": "r²SCAN+rVV10 without spin–orbit coupling or phonons, as the bare bands' conductivity masses, averaged over each edge's carriers at 300 K", "program": "The DFT code and BoltzTraP2 26.3.1", "known_error": "We have no test on bands as narrow as its holes', whose masses depend strongly on the functional, and whose real carriers often hop as small polarons, while in our tests the electrons' masses of 12 semiconductors were 8% off HSE06's."}, "notes": ["A carrier's mass is the harmonic mean over directions.", "The distance to the next band is the least at one k-point, among the states within 0.1 eV of the edge.", "Coordinates of k are in the reciprocal axes of the conventional cell.", "The remaining notes are on the crystal's structure and ground state.", "The gap in r²SCAN+rVV10 is typically 20 to 30% too narrow, by our tests."], "structure": {"cell": {"a": 11.535, "b": 5.872, "c": 8.925, "beta": 117.92}, "sites": [["Cs", "2a", 0, 0, 0], ["Cs", "2a", 0.2098, 0, 0.739], ["Cs", "2a", 0.4409, 0, 0.5093], ["Cs", "2a", 0.7587, 0, 0.1884], ["Be", "2a", 0.7518, 0, 0.5462], ["H", "2a", 0.2904, 0, 0.1134], ["H", "2a", 0.51, 0, 0.8829], ["H", "2a", 0.7393, 0, 0.7012], ["H", "2a", 0.8911, 0, 0.5847], ["H", "4b", 0.1871, 0.2969, 0.4454]], "relaxed_in": "r²SCAN+rVV10", "starting_structure": "a calculated one from the Alexandria database"}, "values": {"electron_mass_mₑ": 1.4, "electron_masses_by_direction_mₑ": {"at 10° from [10−1]": 0.93, "at 6° from [101]": 1.5, "along b": 2.2}, "electron_density_of_states_mass_mₑ": 3.2, "effective_density_of_conduction_states_at_300_K_per_cm3": 1.5e+20, "conduction_bottom_at": "zone-boundary point k = (0.5, 0.5, −0.5)", "distance_to_the_next_conduction_band_eV": 0.37, "hole_mass_mₑ": 5.0, "hole_masses_by_direction_mₑ": {"along b": 2.1, "at 13° from c": 10, "at 13° from the normal to the bc plane": 32}, "hole_density_of_states_mass_mₑ": 8.5, "effective_density_of_valence_states_at_300_K_per_cm3": 6.2e+20, "valence_top_at": "near k = (0.04, 0.49, −0.02)", "distance_to_the_next_valence_band_eV": 0.15}, "ground_state": {"method": "r²SCAN+rVV10", "program": "dft", "energy_above_hull_meV_per_atom": 60, "magnetic_order": "none"}, "notes_on_the_results": {"notes": ["The remaining notes are on the crystal's structure and ground state.", "The crystal's relaxation began in space group Cc with 22 atoms in the primitive cell, and ended within 0.03 Å of the higher symmetry of space group Cm."]}, "run_times": {"this_property": ["r²SCAN+rVV10 single point with band energies, 5 runs (11 atoms, 45 k-points): from 6 s (bands at 58 k-points) to 28 s (bands at 281 k-points) on 16 vCPUs (Intel Xeon), summing to 88 s.", "r²SCAN+rVV10 single point with band energies (11 atoms, 45 k-points, bands at 1 k-point): 17 s on 4 vCPUs (Intel Xeon).", "BoltzTraP2, band interpolation and Boltzmann transport (11 atoms, 4 bands, 560 irreducible k-points): 9 s on 4 vCPUs (AMD EPYC).", "Together these used 25 vCPU-minutes."]}}